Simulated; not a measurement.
{"formula": "Ti4ZnGe7", "space_group": "I-4m2", "property": "electric field gradients and quadrupole couplings", "method": {"name": "r²SCAN", "program": "dft", "known_error": "In our tests on 74 crystals, 83 quadrupole couplings of various elements lay typically 10% from the measured ones, and within 25% four times in five, though small ones can be far off."}, "notes": ["The gradients are for atoms at rest. Vzz is the tensor's principal value of largest size. A coupling is the size of eQVzz/h, for the isotope's tabulated quadrupole moment Q (Stone, IAEA, INDC(NDS)-0833, 2021). A site's number counts its element's sites in the structure's order."], "caution": "Some of these results are doubtful; see the notes after them.", "structure": {"cell": {"a": 3.657, "c": 28.493}, "sites": [["Ti", "4e", 0, 0, 0.1777], ["Ti", "4f", 0, 0.5, 0.0758], ["Zn", "2a", 0, 0, 0], ["Ge", "2b", 0, 0, 0.5], ["Ge", "2c", 0, 0.5, 0.25], ["Ge", "2d", 0, 0.5, 0.75], ["Ge", "4e", 0, 0, 0.3471], ["Ge", "4f", 0, 0.5, 0.588]], "relaxed_in": "r²SCAN", "starting_structure": "a calculated one, made by putting other elements into a structure from the Materials Project or the Crystallography Open Database and relaxing it with the learned potential PET-OMat"}, "values": {"sites": {"Ti1": {"Vzz_1e21_V_per_m2": 0.46, "asymmetry": 0.73, "isotope": "49Ti", "quadrupole_coupling_size_MHz": 2.73, "highest_NQR_line_MHz": 0.552}, "Ti2": {"Vzz_1e21_V_per_m2": 0.66, "asymmetry": 0.95, "isotope": "49Ti", "quadrupole_coupling_size_MHz": 3.95, "highest_NQR_line_MHz": 0.766}, "Zn": {"Vzz_1e21_V_per_m2": -0.74, "asymmetry": 0.0, "Vzz_axis": "along c", "isotope": "67Zn", "quadrupole_coupling_size_MHz": 2.18, "highest_NQR_line_MHz": 0.653}, "Ge1": {"Vzz_1e21_V_per_m2": -0.66, "asymmetry": 0.0, "isotope": "73Ge", "quadrupole_coupling_size_MHz": 3.13, "highest_NQR_line_MHz": 0.522}, "Ge2": {"Vzz_1e21_V_per_m2": -9.49, "asymmetry": 0.0, "isotope": "73Ge", "quadrupole_coupling_size_MHz": 45.0, "highest_NQR_line_MHz": 7.49}, "Ge3": {"Vzz_1e21_V_per_m2": -9.51, "asymmetry": 0.0, "isotope": "73Ge", "quadrupole_coupling_size_MHz": 45.1, "highest_NQR_line_MHz": 7.51}, "Ge4": {"Vzz_1e21_V_per_m2": 11.8, "asymmetry": 0.46, "isotope": "73Ge", "quadrupole_coupling_size_MHz": 55.9, "highest_NQR_line_MHz": 9.16}, "Ge5": {"Vzz_1e21_V_per_m2": 16.2, "asymmetry": 0.39, "isotope": "73Ge", "quadrupole_coupling_size_MHz": 76.7, "highest_NQR_line_MHz": 12.6}}}, "ground_state": {"method": "r²SCAN", "program": "dft", "energy_above_hull_meV_per_atom": 31, "magnetic_order": "none"}, "notes_on_the_results": {"notes": ["At Zn, a coarser mesh of k-points changes the gradient by 8%.", "At Ti1, Ti2, Ge1, Ge2, Ge3, Ge4 and Ge5, a coarser mesh of k-points may change the gradient by up to a quarter, or by 0.04 × 10²¹ V/m² where it is small.", "Where the asymmetry is near 1, Vzz's sign and axis say little."]}, "run_times": {"this_property": ["r²SCAN single point with electric field gradients (12 atoms, 1,152 k-points): 23 s on 16 vCPUs (AMD EPYC).", "r²SCAN single point with electric field gradients (12 atoms, 484 k-points): 53 s on 4 vCPUs (AMD EPYC).", "Together these used 9.7 vCPU-minutes."]}}